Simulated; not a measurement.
{"capacitor": "A film of wurtzite GaN (0001), 8 cation planes thick, at the polar bulk's lattice, between Au(111) electrodes", "model": "It's a periodic stack at 0 K, which starts as one domain with abrupt, coherent interfaces, though the search may move their outermost anions. One slab of the electrode joins the film's top to the next image's bottom, which shorts the capacitor. The cell's area is 61.4 Å², each plane has 7 of the film's cations, and the electrodes are strained onto it. Unless a change is named, the film starts stoichiometric, in whole bilayers. Polarisation is counted from the flat, layered form's, so it points to the metal-polar face.", "method": "Plane-wave PAW DFT in VASP 6.6.1 at 520 eV, with 4 irreducible k-points, Gaussian smearing of 0.15 eV and no spin. For each face the learned potential PET-MAD proposed structures, from a basin-hopping search of the registry and the outermost atoms' places, at one orientation of the electrode. Where it found several low ones, they were ranked by three DFT steps each, in a film of 6 cation planes whose middle was held as in the bulk. The whole stack's atoms and its third cell vector were then relaxed in r²SCAN+rVV10, with PET-MAD proposing the steps. Every other method is a single point on that structure. A barrier is the distance from the Fermi level to the film's band edge, extrapolated to its outermost cations along the straight line of the electrostatic potential at its middle's atoms, whose slope is the field. In a polar (001) fluorite that line is fitted with a tail from each face, which falls to 31% a plane, so its field is the one that the middle would have without the faces' distortions. r²SCAN+rVV10's edges are those of a crystal that repeats the film's middle, on a Γ-centred mesh and without spin–orbit coupling. Each other method's edges are those, moved by its difference from r²SCAN+rVV10 in the bulk. r²SCAN+rVV10, PBEsol, LDA and RPBE, whose gaps are too small, are each self-consistent in the whole stack. The values with HSE06's edges keep r²SCAN+rVV10's potential and Fermi level in the stack. The polarisation is the Berry phase of the crystal that repeats the middle, and the displacement field adds the electrons' response to the film's field, by PBEsol's optical permittivity. A layer's offset is null where it lacks a fifth or more of the bulk's anions. A contact is a pair within 1.2 times the sum of its covalent radii, and isn't a bond where anions lie between two metals.", "known_errors": "These ideal interfaces miss our marks against measured ones, which are rough, oxidised and full of defects. Our 52 barriers with HSE06's edges are a mean of 0.6 eV (28%) off, counting three that we couldn't calculate as wholly wrong, and their changes between electrodes 0.47 eV (94%), with 71% of signs right. In GaN the Fermi level always came out too near the valence band, by up to 1.2 eV. In our own tests, HSE06 in the whole stack differed from its edges alone by a mean of 0.15 eV, and by up to 0.7 (25%). An electrode twice as thick moved two stacks' barriers by up to 0.07 eV (3%), and Quantum ESPRESSO matched VASP's PBEsol barriers to a mean of 0.01 eV (under 1%). The barriers' changes on switching also miss our mark. Eight are a mean of 0.7 eV (130%) from measured ones, which is worse than guessing no change. SrRuO₃'s screening length on BaTiO₃ is 2.1 and 3.4 times two measured ones. An electrode twice as thick moved two stacks' changes by 0.05 eV (14 and 10%). Faces of nearly the same energy can have very different barriers, and the search can miss a lower one. Between HfO₂, Hf₀.₅Zr₀.₅O₂ and ZrO₂ on one electrode, beyond the usual shift between those films, 30% of the barriers differed by over 0.25 eV (14% of their mean), and the worst by 2.5 eV, which can reverse the change on switching. So such a difference may come from the face that was found, and not from the film or electrode.", "numerical_checks": "The relaxation took 17 DFT points, and left a largest force of 0.037 eV/Å. A single point with spin ended with no moment over 0.05 µB. A finer k-mesh moves PBEsol's barriers by up to 0.049 eV (2.6% of its gap), and the voltage across the film from -0.722 to -0.735 V (by 2%).", "the_film's_bulk": {"lattice": "stress-free", "atoms_in_its_cell": 4, "that_cell's_r²SCAN+rVV10_edges_A": [3.181, 3.181, 5.181], "angles_deg": [90.0, 90.0, 120.0], "gaps_eV": {"r²SCAN+rVV10": 2.32, "PBEsol": 1.91, "LDA": 1.96, "RPBE": 2.01, "TASK": 3.0, "HSE06": 3.25}, "the_polar_phase's_r²SCAN+rVV10_polarisation_across_the_film_uC_per_cm2": 133.9, "its_PBEsol_optical_permittivity": 5.9}, "the_electrodes": {"crystal": "fcc Au", "face": "Au(111)", "r²SCAN+rVV10_bulk_a_b_c_A": [4.112, 4.112, 4.112], "principal_strains_to_fit_the_film_percent": [-3.5, -3.5], "atomic_planes": 5, "atoms_in_its_first_plane": {"Au": 9}}, "on_switching": {"about": "The downward state is the upward one inverted. Each polarity has its own lowest interfaces, so these include any change in their bonding or registry, which a real electrode may not follow. The effective screening length is ε₀ times the barrier's change over the displacement field's, and is negative where that bonding outweighs the imperfect screening.", "either_electrode": {"electron_barrier_with_the_polarisation_pointing_away_less_towards_it_eV": {"r²SCAN+rVV10": 0.81, "PBEsol": 0.72, "LDA": 0.73, "RPBE": 0.75, "the_methods_agree_in_sign": "yes", "PBEsol_on_a_finer_k-mesh": 0.74}, "r²SCAN+rVV10_effective_screening_length_A": 0.028}}, "polarised_upwards": {"outcome": "It stays polar, with 98% of the bulk's polarisation across its middle.", "between_the_outermost_cation_planes_A": 18.13, "barriers_at_the_bottom_and_top_eV": {"HSE06's edges on r²SCAN+rVV10's line-up": {"for_electrons": [2.14, 1.33], "for_holes": [1.14, 1.96]}, "r²SCAN+rVV10": {"for_electrons": [1.77, 0.96], "for_holes": [0.58, 1.39]}, "PBEsol": {"for_electrons": [1.46, 0.74], "for_holes": [0.48, 1.2]}, "LDA": {"for_electrons": [1.52, 0.79], "for_holes": [0.48, 1.21]}, "RPBE": {"for_electrons": [1.54, 0.78], "for_holes": [0.51, 1.26]}, "PBEsol_on_a_finer_k-mesh": {"for_electrons": [1.43, 0.69], "for_holes": [0.52, 1.25]}}, "upward_field_in_the_film_MV_per_cm": {"r²SCAN+rVV10": -4.5, "PBEsol": -4.0, "LDA": -4.0, "RPBE": -4.2}, "r²SCAN+rVV10_in_the_middle": {"upward_polarisation_of_its_structure_at_no_field_uC_per_cm2": 131.7, "upward_displacement_field_uC_per_cm2": 129.3, "strain_across_the_film_percent": -0.3}, "r²SCAN+rVV10_cation_planes_from_the_bottom": {"height_A": [0.0, 2.59, 5.17, 7.76, 10.34, 12.92, 15.5, 18.13], "cations'_offset_above_their_layer's_anions_A": [0.59, 0.62, 0.62, 0.62, 0.62, 0.62, 0.62, 0.67], "that_offset_in_the_bulk_A": [0.64, 0.64, 0.64, 0.64, 0.64, 0.64, 0.64, 0.64], "states_at_the_Fermi_level_per_eV_and_cation": [0.013, 0.003, 0.00056, 0.00016, 0.0004, 0.0016, 0.01, 0.055], "cations'_mean_Bader_charge_e": [1.62, 1.62, 1.62, 1.62, 1.62, 1.62, 1.61, 1.46]}, "r²SCAN+rVV10_interfaces": {"bottom": {"outermost_cations_to_the_electrode's_first_plane_A": 2.78, "that_plane's_buckling_A": 0.37, "outermost_non-metals'_heights_beyond_those_cations_A": {"N": [0.55, 0.58, 0.58, 0.58, 0.61, 0.61, 0.61]}, "contacts_from_the_film_to_the_electrode": [{"pair": "N–Au", "per_nm2": 11.4, "shortest_and_mean_A": [2.17, 2.27]}, {"pair": "Ga–Au", "per_nm2": 11.4, "shortest_and_mean_A": [2.96, 2.98]}], "Bader_charge_of_the_electrode's_nearer_half_e_per_nm2": 2.01, "outermost_non-metals'_mean_Bader_charges_e": {"N": -1.41}, "search": "PET-MAD relaxed 192 structures, and DFT tried 2. In J/m² over the chosen one they had 0.00, 0.04 in r²SCAN+rVV10, roughly, and 0.00, 0.08 on PET-MAD."}, "top": {"outermost_cations_to_the_electrode's_first_plane_A": 2.39, "that_plane's_buckling_A": 0.15, "outermost_non-metals'_heights_beyond_those_cations_A": {"N": [-0.68, -0.68, -0.67, -0.67, -0.66, -0.65, -0.65]}, "contacts_from_the_film_to_the_electrode": [{"pair": "Ga–Au", "per_nm2": 19.6, "shortest_and_mean_A": [2.54, 2.7]}], "Bader_charge_of_the_electrode's_nearer_half_e_per_nm2": -3.17, "outermost_non-metals'_mean_Bader_charges_e": {"N": -1.57}, "search": "Of 192 structures relaxed on PET-MAD, no other was distinct and low enough to try in DFT."}}, "r²SCAN+rVV10_structure": {"formula": "N56Ga56Au45", "cell_A": [[-1.591, 8.265, 0.0], [-7.953, 2.755, 0.0], [2.197, -2.092, 33.332]], "only_these_atoms_are_printed": "those from 0.7 Å inside the outermost cations' planes to 3.7 Å outside", "atoms_x_y_z_A": "Au -1.58 2.69 -3.06; Au -7.95 10.00 -2.97; Au -4.06 3.63 -2.73; Au -7.47 7.10 -2.73; Au -2.76 8.33 -2.73; Au -4.77 6.36 -2.72; Au -2.05 5.58 -2.72; Au -6.78 4.36 -2.71; Au -5.45 9.10 -2.70; N -7.95 6.38 -0.61; N -1.59 0.80 -0.61; N -3.24 3.60 -0.61; N -6.41 3.62 -0.58; N -6.34 9.12 -0.58; N -1.61 6.31 -0.58; N -4.79 6.35 -0.55; Ga -1.61 2.67 -0.10; Ga -4.81 2.68 0.00; Ga -7.95 8.20 0.00; Ga -1.60 8.16 0.00; Ga -6.39 5.45 0.03; Ga -3.21 5.42 0.03; Ga -4.77 8.18 0.04; N -4.79 2.67 17.45; N -6.39 5.42 17.45; N -7.98 8.17 17.45; N -1.61 2.67 17.46; N -1.61 8.17 17.47; N -4.79 8.17 17.47; N -3.20 5.42 17.48; Ga -6.39 9.09 18.09; Ga -6.38 3.59 18.10; Ga -3.20 3.58 18.10; Ga -7.97 6.34 18.15; Ga -1.60 0.84 18.15; Ga -4.81 6.34 18.15; Ga -1.61 6.33 18.16; Au -6.28 6.69 20.43; Au -0.44 2.07 20.43; Au -1.00 4.82 20.45; Au -3.68 5.77 20.53; Au -1.50 7.54 20.53; Au -5.77 3.89 20.55; Au -4.12 8.54 20.55; Au -6.79 9.41 20.58; Au -3.11 3.02 20.58"}}, "run_times": ["r²SCAN+rVV10 relaxation of the film's bulk crystal in VASP (4 atoms): 376 s on 32 vCPUs (AMD EPYC).", "r²SCAN+rVV10, PBEsol, LDA, RPBE, TASK band edges of the film's bulk crystal in VASP (4 atoms): 32 s on 32 vCPUs (AMD EPYC).", "HSE06 band edges of the film's bulk crystal in VASP (4 atoms): 191 s on 32 vCPUs (AMD EPYC).", "r²SCAN+rVV10 Berry phases and PBEsol optical permittivity of the film's bulk crystal in VASP (4 atoms): 230 s on 32 vCPUs (AMD EPYC).", "r²SCAN+rVV10 relaxation of an electrode's bulk crystal in VASP (4 atoms): 206 s on 16 vCPUs (AMD EPYC).", "search for an interface's structure with the learned potential PET-MAD, 2 runs (101 atoms): 621 to 633 s each on 32 vCPUs (AMD EPYC).", "first relaxation of a capacitor with the learned potential PET-MAD, 3 runs (129 to 157 atoms): 17 to 20 s each on 8 vCPUs (AMD EPYC, Intel Xeon).", "r²SCAN+rVV10 relaxation of a capacitor in VASP, with steps from PET-MAD, 5 runs (129 to 157 atoms): 2,722 to 10,382 s each on 32 vCPUs (AMD EPYC, Intel Xeon).", "r²SCAN+rVV10 single point of a capacitor in VASP, with Bader charges by critic2 (157 atoms): 2,612 s on 32 vCPUs (AMD EPYC).", "PBEsol, LDA, RPBE single points of a capacitor in VASP (157 atoms): 2,559 s on 32 vCPUs (AMD EPYC).", "PBEsol single point of a capacitor in VASP (157 atoms): 1,679 s on 32 vCPUs (AMD EPYC).", "r²SCAN+rVV10 single point of a capacitor with spin in VASP (157 atoms): 3,590 s on 32 vCPUs (Intel Xeon).", "single points of a capacitor in VASP, with no result: 3,405 s on 32 vCPUs (AMD EPYC).", "r²SCAN+rVV10 band edges and Berry phase of a crystal that repeats the film's middle in VASP (4 atoms): 35 s on 32 vCPUs (Intel Xeon)."]}